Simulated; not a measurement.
{"formula": "NaVSe2F2", "space_group": "P2_1", "property": "plasma frequency and Fermi velocity", "method": {"name": "r²SCAN", "program": "The DFT code and BoltzTraP2 26.3.1", "known_error": "In our tests on 28 metals, its plasma frequencies missed the measured ones by 13% in the median and were mostly too high, most of all in the magnets Fe and FeSn, at 1.7 and 2.6 times the measured."}, "notes": ["BoltzTraP2 interpolated the bands from 6881 irreducible k-points. The sums over the Fermi surface are at 300 K, without spin–orbit coupling. The plasma frequency is Drude's, unscreened. All electrons are taken to have one mean free path λ, which isn't calculated. Correlations that make electrons heavier are left out.", "These are the figures of the magnetic order that is given, and can change much with that order.", "The remaining notes are on the crystal's structure and ground state.", "Without a U, r²SCAN can turn an insulating oxide or halide with moments into a metal.", "r²SCAN can give a metal moments that are too large, or that the real one lacks, and can choose the wrong order."], "caution": "Some of these results are doubtful; see the notes after them.", "structure": {"cell": {"a": 6.287, "b": 4.91, "c": 8.627, "beta": 116.86}, "sites": [["Na", "2a", 0.028, 0, 0.1801], ["V", "2a", 0.4679, 0.8316, 0.8257], ["Se", "2a", 0.4798, 0.3305, 0.8657], ["Se", "2a", 0.4317, 0.8242, 0.512], ["F", "2a", 0.145, 0.8281, 0.7323], ["F", "2a", 0.1967, 0.3305, 0.0897]], "relaxed_in": "r²SCAN", "starting_structure": "a calculated one from the Open Quantum Materials Database"}, "values": {"plasma_frequency_eV": 2.23, "rms_fermi_velocity_1e5_m_per_s": 3.12, "resistivity_times_mean_free_path_1e-16_ohm_m2": 47.8, "lowest_plasma_frequency_eV": 0.05, "highest_plasma_frequency_eV": 3.85, "resistivity_times_mean_free_path_along_best_axis_1e-16_ohm_m2": 16.0, "resistivity_times_mean_free_path_along_worst_axis_1e-16_ohm_m2": null}, "ground_state": {"method": "r²SCAN", "program": "dft", "energy_above_hull_meV_per_atom": 195, "magnetic_order": "antiferromagnetic"}, "notes_on_the_results": {"notes": ["The plasma frequency is 3.85 eV along b, 0.15 at 3° from c and 0.05 at 3° from the normal to the bc plane, with a root mean square of 2.23. On their own k-mesh, these sums have 0.39 states per eV and atom at the Fermi level.", "The resistivity times λ is 16.0 × 10⁻¹⁶ Ω m² along b, 9500 at 7° from [10−1] and 24000 at 12° from [101], with a harmonic mean of 47.8. A product of over 999 isn't given as a value, since it is only rough, and the k-mesh's noise can make it far too low.", "A plasma frequency under 0.2 eV may be mostly the k-mesh's noise.", "Its free electrons move almost only along one direction. Such a metal often opens a gap by a Peierls distortion, which needs a larger cell or less symmetry than the relaxation allows.", "The remaining notes are on the crystal's structure and ground state.", "The crystal's relaxation moved far from the starting structure."]}, "run_times": {"this_property": ["r²SCAN single point with band energies, 24 runs (24 atoms, 200 k-points, spin-polarised): from 1.7 min (bands at 52 k-points) to 8.2 min (bands at 688 k-points) on 16 vCPUs, summing to 2.1 h.", "BoltzTraP2, band interpolation and Boltzmann transport, 5 runs (24 atoms, 8 bands): from 3 s (52 irreducible k-points) to 30 s (2,470 irreducible k-points) on 4 vCPUs, summing to 45 s.", "BoltzTraP2, band interpolation and Boltzmann transport (24 atoms, 8 bands, 6,881 irreducible k-points): 2.5 min on 32 vCPUs (AMD EPYC).", "Together these used 35 vCPU-hours."]}}